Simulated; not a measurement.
{"material": "amorphous Mg₀.₈Hf₀.₂O₀.₈₇N₀.₂₂ on Ge", "family": "amorphous insulators on silicon, germanium and other cubic channels", "design": {"channel": "Ge", "host": "Mg", "guest": "Hf", "share": 0.2, "nitrogen": 0.2}, "what": "one cell of amorphous Mg₀.₈Hf₀.₂O₀.₈₇N₀.₂₂", "formula": "Hf12Mg48N14O51", "method": "Quenched from the melt with the learned potential PET-MAD, which also gave the vibrations, and relaxed with its cell in r²SCAN (our DFT code). The gap with vibrations is from one snapshot, so its difference from the gap at rest is noisy. A gap is at Γ. It passes over one filled level for every 20 anions, and up to as many empty ones that are spread over fewer than ten atoms. The optical permittivity is from r²SCAN in VASP.", "check_against_measurements": {"summary": "This method failed its check, against internal photoemission from one group on 12 channels and photoemission from seven groups on silicon. Between channels, a change in the insulator's conduction edge over the channel's valence edge was 0.68 eV off (root mean square), where 0.5 was allowed and predicting no change gives 0.70. A change of insulator was 0.69 eV off for electrons, against 0.64, and 0.87 for holes, against 0.92. Without silica, both were about twice as far off as predicting no change. Against internal photoemission, the conduction edges of insulators other than silica lay 0.5 eV too low on silicon, on average, and 0.5 eV too high on germanium. Barriers for holes were 0.7 eV too high on average, and Al₂O₃'s and HfO₂'s on silicon 0.9 to 2.3 eV too high. Nine of the alloy channels weren't compared, SiGe among them. The channel's gap, which the barrier for electrons subtracts, is unchecked, as are the density, the permittivity and the bonds.", "properties": {}}, "caveats": ["By our own rule, a cell is partly crystallised if its cations' strongest Bragg peak is over half a perfect crystal's. Glassy ones have 0.15 to 0.4 of it, and some lie between.", "The hybrid's gaps of these glasses can miss those of real films by about 2 eV either way. Silica's is 9.9 eV against a measured 8.9 (Afanas'ev and Stesmans, 2000)."], "quench_ps": 14.4, "partly_crystallised": false, "density_g_cm3": 4.61, "optical_permittivity_zz": 3.578, "gap_ev": {"r2scan": 2.742, "hse06": 3.484, "dielectric_dependent_pbe0": 4.435, "dielectric_dependent_pbe0_with_vibrations": 4.169}, "cations": {"Hf": {"anions_around": 5.25, "median_bond_angstrom": 2.086}, "Mg": {"anions_around": 4.333, "median_bond_angstrom": 2.038}}, "largest_force_left_ev_angstrom": 0.027, "structure_from_learned_potential": {"lattice_angstrom": [[11.558, 0.0, 0.0], [0.0, 11.558, 0.0], [0.0, 0.0, 11.558]], "sites_fractional": [["O", 0.2252, 0.6747, 0.8411], ["O", 0.3168, 0.6461, 0.57], ["O", 0.5921, 0.7281, 0.1466], ["Mg", 0.5998, 0.7572, 0.5694], ["Mg", 0.8906, 0.2852, 0.7344], ["Mg", 0.0794, 0.7924, 0.1697], ["Hf", 0.9851, 0.5686, 0.7458], ["Mg", 0.711, 0.5121, 0.1335], ["O", 0.3992, 0.6545, 0.0216], ["O", 0.1704, 0.787, 0.311], ["Mg", 0.3683, 0.2908, 0.4683], ["Mg", 0.4301, 0.3466, 0.7248], ["Mg", 0.5477, 0.5531, 0.9286], ["O", 0.9141, 0.9506, 0.7065], ["O", 0.8647, 0.4504, 0.7059], ["O", 0.7152, 0.9184, 0.2508], ["O", 0.7384, 0.851, 0.5858], ["Hf", 0.2063, 0.2161, 0.9271], ["Mg", 0.6468, 0.1999, 0.7441], ["Hf", 0.4612, 0.5819, 0.1833], ["O", 0.0382, 0.2295, 0.8087], ["Mg", 0.9317, 0.6353, 0.0569], ["Mg", 0.3308, 0.3409, 0.1774], ["Hf", 0.1039, 0.4353, 0.0934], ["N", 0.5102, 0.422, 0.0743], ["Mg", 0.5908, 0.4636, 0.4795], ["Mg", 0.707, 0.6223, 0.3407], ["Mg", 0.2077, 0.6192, 0.274], ["O", 0.3464, 0.1205, 0.532], ["O", 0.8386, 0.6798, 0.7341], ["O", 0.9535, 0.3564, 0.0478], ["N", 0.8253, 0.6308, 0.2044], ["O", 0.2796, 0.2734, 0.757], ["Mg", 0.7714, 0.8672, 0.4151], ["O", 0.0476, 0.6994, 0.6355], ["Mg", 0.9206, 0.0099, 0.3116], ["O", 0.6368, 0.7615, 0.4032], ["O", 0.6013, 0.591, 0.5926], ["Mg", 0.3944, 0.6801, 0.8425], ["Mg", 0.7975, 0.8002, 0.1499], ["O", 0.6743, 0.0186, 0.7922], ["N", 0.5798, 0.5068, 0.3019], ["O", 0.5296, 0.2749, 0.843], ["Mg", 0.9346, 0.8768, 0.8749], ["Mg", 0.3576, 0.802, 0.514], ["Mg", 0.4444, 0.5548, 0.6384], ["Mg", 0.0597, 0.0413, 0.7636], ["O", 0.3519, 0.2032, 0.0262], ["Mg", 0.761, 0.5685, 0.6289], ["O", 0.2628, 0.0454, 0.2927], ["O", 0.2107, 0.848, 0.0761], ["O", 0.0966, 0.8809, 0.8312], ["O", 0.9342, 0.8116, 0.4471], ["O", 0.4191, 0.2678, 0.3038], ["Mg", 0.2809, 0.1182, 0.6916], ["O", 0.1256, 0.4734, 0.7012], ["N", 0.4197, 0.925, 0.9145], ["Mg", 0.9282, 0.5692, 0.3307], ["Mg", 0.4804, 0.0089, 0.5472], ["O", 0.4602, 0.9594, 0.167], ["Mg", 0.9648, 0.145, 0.5203], ["Mg", 0.1737, 0.7832, 0.7158], ["Mg", 0.8445, 0.3855, 0.4678], ["O", 0.9915, 0.3131, 0.5267], ["O", 0.8084, 0.5523, 0.4659], ["Mg", 0.2256, 0.6835, 0.0147], ["O", 0.8517, 0.7739, 0.9824], ["Hf", 0.2011, 0.0336, 0.4633], ["O", 0.6046, 0.1427, 0.3101], ["O", 0.6238, 0.1187, 0.0357], ["O", 0.2198, 0.3591, 0.5065], ["N", 0.7167, 0.3272, 0.1502], ["N", 0.1542, 0.3272, 0.2301], ["O", 0.821, 0.0381, 0.456], ["Mg", 0.1309, 0.3024, 0.6547], ["O", 0.9285, 0.3949, 0.3184], ["N", 0.4179, 0.5034, 0.8083], ["O", 0.0552, 0.0927, 0.3783], ["Mg", 0.2381, 0.9234, 0.9252], ["Hf", 0.0924, 0.384, 0.3868], ["Mg", 0.203, 0.5271, 0.5561], ["O", 0.0971, 0.1404, 0.0506], ["Hf", 0.7667, 0.0122, 0.6383], ["O", 0.3991, 0.7344, 0.2694], ["O", 0.4633, 0.3909, 0.5663], ["N", 0.7786, 0.2604, 0.8825], ["O", 0.9524, 0.8947, 0.1872], ["Mg", 0.3996, 0.3718, 0.9462], ["Mg", 0.8808, 0.2942, 0.1919], ["Hf", 0.0918, 0.7512, 0.4621], ["O", 0.8754, 0.1233, 0.1887], ["Mg", 0.4555, 0.0606, 0.0229], ["Hf", 0.5452, 0.842, 0.2765], ["Hf", 0.5913, 0.3296, 0.2713], ["Mg", 0.4944, 0.7984, 0.0224], ["O", 0.9683, 0.5498, 0.9117], ["O", 0.8208, 0.1807, 0.63], ["N", 0.0981, 0.5653, 0.4102], ["Mg", 0.9496, 0.2079, 0.9547], ["Hf", 0.6368, 0.2931, 0.9963], ["Mg", 0.8991, 0.7964, 0.6238], ["N", 0.4708, 0.858, 0.6406], ["Mg", 0.9746, 0.0236, 0.0867], ["N", 0.1965, 0.8765, 0.5398], ["N", 0.22, 0.395, 0.9721], ["Mg", 0.147, 0.1524, 0.2222], ["Mg", 0.436, 0.0864, 0.2971], ["O", 0.3168, 0.5055, 0.2253], ["Hf", 0.5401, 0.8896, 0.7974], ["Mg", 0.7508, 0.08, 0.9261], ["O", 0.715, 0.5246, 0.9582], ["O", 0.1206, 0.1151, 0.6083], ["Mg", 0.745, 0.6857, 0.8826], ["Mg", 0.7042, 0.0833, 0.1901], ["O", 0.6093, 0.1068, 0.5922], ["O", 0.2206, 0.067, 0.8363], ["Mg", 0.6898, 0.162, 0.454], ["Mg", 0.2984, 0.8822, 0.2235], ["Mg", 0.2387, 0.4988, 0.8273], ["O", 0.6873, 0.3279, 0.4311], ["N", 0.0984, 0.6148, 0.1237], ["O", 0.4477, 0.9327, 0.4005], ["Mg", 0.8478, 0.4268, 0.925], ["O", 0.9087, 0.035, 0.937], ["N", 0.5755, 0.7318, 0.8649]]}, "structure_after_r2scan": {"lattice_angstrom": [[11.855, -0.021, 0.091], [-0.021, 11.549, 0.307], [0.091, 0.307, 11.375]], "sites_fractional": [["O", 0.245, 0.689, 0.8323], ["O", 0.338, 0.6329, 0.5872], ["O", 0.575, 0.7457, 0.1506], ["Mg", 0.5982, 0.7518, 0.5673], ["Mg", 0.8888, 0.2856, 0.7368], ["Mg", 0.0909, 0.7949, 0.1506], ["Hf", 0.9738, 0.5591, 0.7367], ["Mg", 0.706, 0.5239, 0.136], ["O", 0.4073, 0.6364, 0.0472], ["O", 0.1657, 0.7838, 0.3019], ["Mg", 0.3657, 0.2823, 0.4877], ["Mg", 0.4281, 0.3289, 0.7404], ["Mg", 0.5262, 0.5674, 0.9242], ["O", 0.9126, 0.9449, 0.7045], ["O", 0.8685, 0.4441, 0.6734], ["O", 0.723, 0.9242, 0.2435], ["O", 0.7322, 0.8495, 0.5893], ["Hf", 0.2044, 0.2157, 0.9252], ["Mg", 0.6533, 0.2004, 0.7267], ["Hf", 0.4588, 0.6133, 0.2207], ["O", 0.0368, 0.2352, 0.8058], ["Mg", 0.9338, 0.638, 0.0488], ["Mg", 0.3349, 0.3647, 0.2174], ["Hf", 0.1021, 0.432, 0.0913], ["N", 0.4936, 0.3679, 0.0984], ["Mg", 0.5944, 0.4467, 0.4738], ["Mg", 0.7099, 0.6276, 0.3415], ["Mg", 0.1908, 0.6156, 0.271], ["O", 0.3397, 0.1085, 0.5418], ["O", 0.8289, 0.6676, 0.7275], ["O", 0.9557, 0.3551, 0.057], ["N", 0.825, 0.634, 0.1971], ["O", 0.2744, 0.2676, 0.7501], ["Mg", 0.7661, 0.8735, 0.4167], ["O", 0.0361, 0.7035, 0.6364], ["Mg", 0.9283, 0.0005, 0.3166], ["O", 0.6394, 0.7656, 0.3993], ["O", 0.6031, 0.5802, 0.5822], ["Mg", 0.3931, 0.7005, 0.7524], ["Mg", 0.8103, 0.8069, 0.1459], ["O", 0.6824, 0.0129, 0.7965], ["N", 0.5859, 0.5111, 0.2947], ["O", 0.5424, 0.2573, 0.8361], ["Mg", 0.9291, 0.8799, 0.8754], ["Mg", 0.3622, 0.7883, 0.4966], ["Mg", 0.4577, 0.5255, 0.6368], ["Mg", 0.0498, 0.0458, 0.7774], ["O", 0.3492, 0.1922, 0.9999], ["Mg", 0.7586, 0.5648, 0.6192], ["O", 0.2644, 0.046, 0.2979], ["O", 0.2357, 0.8362, 0.0739], ["O", 0.0899, 0.8763, 0.8431], ["O", 0.9316, 0.8293, 0.4402], ["O", 0.4192, 0.2668, 0.3278], ["Mg", 0.2691, 0.1117, 0.6972], ["O", 0.1258, 0.4826, 0.7029], ["N", 0.4242, 0.9324, 0.9026], ["Mg", 0.9251, 0.5665, 0.3242], ["Mg", 0.4763, 0.0063, 0.5525], ["O", 0.454, 0.9719, 0.1651], ["Mg", 0.9676, 0.1402, 0.5231], ["Mg", 0.1544, 0.7893, 0.7178], ["Mg", 0.8494, 0.3864, 0.4818], ["O", 0.9993, 0.3058, 0.5324], ["O", 0.8137, 0.5574, 0.4588], ["Mg", 0.2451, 0.6754, 0.0087], ["O", 0.8437, 0.7722, 0.9747], ["Hf", 0.199, 0.0283, 0.4692], ["O", 0.6067, 0.1507, 0.2971], ["O", 0.6319, 0.1174, 0.0338], ["O", 0.2224, 0.3638, 0.5113], ["N", 0.7215, 0.3383, 0.1388], ["N", 0.1619, 0.3351, 0.2374], ["O", 0.8184, 0.043, 0.454], ["Mg", 0.1283, 0.3084, 0.6615], ["O", 0.9346, 0.3942, 0.3232], ["N", 0.4178, 0.4921, 0.8112], ["O", 0.0569, 0.0882, 0.3793], ["Mg", 0.2456, 0.9165, 0.919], ["Hf", 0.0934, 0.3865, 0.3945], ["Mg", 0.2124, 0.5304, 0.555], ["O", 0.0959, 0.1484, 0.0582], ["Hf", 0.7679, 0.0102, 0.6381], ["O", 0.4063, 0.7537, 0.3121], ["O", 0.4727, 0.3709, 0.5755], ["N", 0.7846, 0.2672, 0.8859], ["O", 0.9622, 0.8918, 0.1779], ["Mg", 0.3854, 0.3709, 0.967], ["Mg", 0.8744, 0.2964, 0.202], ["Hf", 0.0815, 0.7537, 0.4554], ["O", 0.8789, 0.1241, 0.1907], ["Mg", 0.4618, 0.0644, 0.0099], ["Hf", 0.5541, 0.8665, 0.2733], ["Hf", 0.5839, 0.3317, 0.251], ["Mg", 0.4826, 0.7919, 0.011], ["O", 0.9486, 0.5438, 0.9063], ["O", 0.8187, 0.1786, 0.6385], ["N", 0.0923, 0.569, 0.4173], ["Mg", 0.9509, 0.2185, 0.9574], ["Hf", 0.632, 0.2918, 0.9892], ["Mg", 0.8908, 0.7954, 0.6236], ["N", 0.465, 0.8432, 0.6395], ["Mg", 0.9762, 0.0321, 0.0862], ["N", 0.1988, 0.8613, 0.5326], ["N", 0.2129, 0.3975, 0.9662], ["Mg", 0.1492, 0.1579, 0.2268], ["Mg", 0.4361, 0.0959, 0.2956], ["O", 0.3234, 0.5236, 0.2686], ["Hf", 0.5438, 0.8929, 0.7894], ["Mg", 0.7577, 0.0872, 0.9215], ["O", 0.6921, 0.5234, 0.9593], ["O", 0.1162, 0.1002, 0.6128], ["Mg", 0.737, 0.6821, 0.8788], ["Mg", 0.7138, 0.0923, 0.1865], ["O", 0.6098, 0.0959, 0.5911], ["O", 0.205, 0.0636, 0.8446], ["Mg", 0.6852, 0.1614, 0.4453], ["Mg", 0.3014, 0.8886, 0.225], ["Mg", 0.2444, 0.5098, 0.8214], ["O", 0.6997, 0.3261, 0.4372], ["N", 0.1009, 0.6126, 0.1133], ["O", 0.4711, 0.9529, 0.3994], ["Mg", 0.8324, 0.4237, 0.9555], ["O", 0.9151, 0.0418, 0.9315], ["N", 0.5708, 0.7339, 0.8597]]}, "run_times": ["r²SCAN and HSE06 on the channel's crystal in our DFT code (8 atoms): 44 s on 16 vCPUs (Intel Xeon).", "melt, quench and vibrations of the glass with PET-MAD, 6 runs (125 atoms): 2,542 to 2,784 s each on 4 vCPUs (AMD EPYC).", "r²SCAN relaxation of the glass in our DFT code, 6 runs (125 atoms): 129 to 485 s each on 16 vCPUs (AMD EPYC).", "levels of the glass in our DFT code, once with HSE06 and twice with dielectric-dependent PBE0, 6 runs (125 atoms): 447 to 777 s each on 16 vCPUs (AMD EPYC, Intel Xeon).", "melt and quench of the insulator on the channel with PET-MAD, 10 runs (259 atoms): 1,091 to 1,619 s each on 16 vCPUs (AMD EPYC).", "r²SCAN relaxation of the stack in our DFT code, 10 runs (259 atoms): 233 to 690 s each on 16 vCPUs (AMD EPYC, Intel Xeon)."]}